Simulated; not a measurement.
{"formula": "Gd2Cu2O2SeS", "space_group": "P4mm", "property": "magnetic ordering temperature, exchange couplings and magnons", "method": {"name": "r²SCAN fit to collinear orders' energies, with a classical Monte Carlo", "program": "The DFT code and UppASD 6.0.2", "known_error": "Our tests had too few crystals with such spins to give its error."}, "notes": ["These values belong to the calculated collinear order, which may well not be the real one, and another order would have others.", "The couplings are from the energies of collinear orders, with the relaxed crystal held. 16 runs were made, in cells of up to 32 atoms. The k-meshes have 24 to 72 points.", "The Curie–Weiss temperature is much rougher than an ordering temperature, and can have the wrong sign where couplings compete.", "A coupling's neighbours are the number of such pairs that an atom of its first site has, on average.", "With the same couplings, quantum spins S would have mean-field and Curie–Weiss temperatures (S + 1)/S times as large as these classical ones.", "The model leaves out the spins' dipolar energy, which matters where they order at a few kelvin.", "An element's sites are numbered as they come in the structure.", "The remaining notes are on the crystal's structure and ground state.", "The gap in r²SCAN is typically 20 to 30% too narrow, by our tests.", "r²SCAN can choose the wrong magnetic order, or give one to a crystal that really has none."], "caution": "Some of these results are doubtful; see the notes after them.", "values": {"curie_temperature_K": 2.2, "mean_field_temperature_K": 9.4, "curie_weiss_temperature_K": -25, "model_keeps_the_order": true, "magnon_bandwidth_meV": 0.72, "mean_spins_with_what_they_induce_μB": {"Gd1": 7.0, "Gd2": 7.0}, "chief_couplings": [{"pair": "Gd1–Gd2", "distance_Å": 3.6, "neighbours": 4, "spins": "opposed", "J_meV": -1.1}, {"pair": "Gd1–Gd2", "distance_Å": 6.56, "neighbours": 8, "spins": "opposed", "J_meV": 0.0}, {"pair": "Gd1–Gd2", "distance_Å": 6.81, "neighbours": 4, "spins": "opposed", "J_meV": -0.01}, {"pair": "Gd1–Gd1", "distance_Å": 3.88, "neighbours": 4, "spins": "parallel", "J_meV": -0.48}, {"pair": "Gd2–Gd2", "distance_Å": 3.88, "neighbours": 4, "spins": "parallel", "J_meV": -0.52}]}, "structure": {"cell": {"a": 3.876, "c": 8.567}, "sites": [["Gd", "1a", 0, 0, 0], ["Gd", "1b", 0.5, 0.5, 0.2728], ["Cu", "2c", 0.5, 0, 0.6579], ["O", "2c", 0.5, 0, 0.1363], ["Se", "1a", 0, 0, 0.4673], ["S", "1b", 0.5, 0.5, 0.8157]], "relaxed_in": "r²SCAN", "starting_structure": "a calculated one from the Open Quantum Materials Database"}, "ground_state": {"method": "r²SCAN", "program": "dft", "energy_above_hull_meV_per_atom": 22, "magnetic_order": "ferrimagnetic", "kind_of_order_is_decided_in_this_method": false}, "notes_on_the_results": {"notes": ["They are fitted to E = −Σ J e·e over pairs of unit vectors, so a positive J favours parallel spins. There are 7 couplings, out to 6.8 Å, which take in those of longer bonds. Of the couplings, 2 are too small to tell from none, and taken as none. The fit misses the energies by 0.01 meV per spin, where those energies span 4.4 meV per spin.", "All of one atom's couplings add up to: Gd1 +2.50, Gd2 +2.33 meV. In such a sum each counts as positive where it favours this order. In the model, parallel spins lie 4.4 meV per spin above this order, with the structure held.", "In the model this order is stable against every small turn, so no spiral, canting or other order lies lower.", "Couplings that oppose this order cancel 46% of those that favour it. The Monte Carlo's figure is sensitive to errors in that share.", "The magnons are from linear spin-wave theory without anisotropy, and long waves travel at 0.18 km/s in the fastest direction and 0.09 in the slowest.", "The remaining notes are on the crystal's structure and ground state.", "The magnetic order is undecided, since the lowest states are too close to rank with confidence. Its opposed Gd moments are equal, as in an antiferromagnet, and it counts as ferrimagnetic only because no symmetry relates their sites."]}, "run_times": {"this_property": ["r²SCAN single point, 12 runs (spin-polarised): from 21 s (8 atoms, 72 k-points) to 67 s (32 atoms, 3×3×3 k-mesh) on 4 vCPUs (Intel Xeon), summing to 9.2 min.", "r²SCAN single point, 4 runs (32 atoms, spin-polarised): from 21 s (24 k-points) to 59 s (3×3×3 k-mesh) on 16 vCPUs (Intel Xeon), summing to 2.6 min.", "UppASD, classical Heisenberg Monte Carlo temperature scan with the model's ground state and spin waves (2 spins and 20 couplings per cell, supercells of some thousands of spins): 22 s on 16 vCPUs (AMD EPYC).", "Together these used 84 vCPU-minutes."]}}